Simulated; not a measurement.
{"step": "Ti(N(CH3)2)2Cp(NH)* + H* → Ti(N(CH3)2)Cp(NH)* + HN(CH3)2*", "abbreviations": {"Cp": "cyclopentadienyl, C5H5"}, "face": "TiN(100)", "about": "Part of a network of reactions for the thermal atomic layer deposition of TiN on itself. The slab was cut from the crystal at rev-vdW-DF2's lattice (a = 4.230 Å), and is 6.4 Å thick, with its lowest 50% of atoms held and N and Ti outermost. In rev-vdW-DF2 it had the lowest surface energy of 6 endings with the film's own formula, of 6 low-index faces that aren't polar, each in its smallest cell. In rev-vdW-DF2's tests of this slab with Cl, CO and an adatom, a finer k-mesh than the energies' moved an energy of adsorption by up to 0.03 eV (1.4%), a wider cell (where the site was the same) by 0.010 eV (0.5%), and more held layers by 0.12 eV (6.2%), where the percentages are of those energies' mean size. Its low work function can bring the program's warning of density in the vacuum, but 7.5 Å more vacuum moved the energies of NH₃, NH₂ and Br by under 0.001 eV (0.1% of their binding). Vibrations are taken on a rigid slab, so by the reduced mass the stretch of a bond to one of its N, other than H's, can be a quarter or more too low.", "method": "Plane-wave PAW DFT in our DFT code. rev-vdW-DF2 made the structures and vibrations, from starts that learned potentials proposed, and r²SCAN+rVV10, optB88-vdW and RPBE are single points on those structures. optB88-vdW is close kin to rev-vdW-DF2, so their agreement shows little, and RPBE has no dispersion, so it binds large fragments too weakly. A star marks what is adsorbed. Each fragment is alone in its cell on a clean face, where a film that grows is crowded and rough. Energies are electronic, with no zero-point energy unless they say so. The slab is Ti60N60, with its lowest 60 atoms held, in a cell of 1.34 nm² by 27.5 Å, with a dipole correction. Its k-mesh is 2×2 shifted for structures and 2×2 shifted for energies, which are extrapolated from a Gaussian smearing of 0.2 eV. Each energy had a search for lower electronic states. rev-vdW-DF2's also tested for a magnet, and the other methods have spin only where it found one. Wavenumbers are with the slab held still, so by the reduced mass the stretch of a bond to one of its atoms is too low, by up to about half where that atom is much the lighter. Reactants and products are each at their lowest found, and apart, from runs that aren't among those timed here. Atoms count as bonded within 1.22 times the sum of their covalent radii plus 0.1 Å, and hollows of different stacking aren't told apart.", "search": "The learned potential PET-MAD began 18 scans and 40 guesses with the bonds half made, and refined the lowest, which it also tried at 24 other places. Another learned potential climbed from 32 copies of the lowest tops. DFT tried 3 of the lowest paths, and a lower one may exist. Moves between sites and conformers are taken to be faster than the step. One calculator jumped between all these structures, which is the likely cause of any warning on its trajectory's energy.", "known_errors": ["Against 15 barriers of small molecules on Ru, Rh, Ir and NiAl, derived from measurements (three are those of functionals that match molecular beams, one of them RPBE), the mean absolute error was 0.41 eV (46% of the mean size) in rev-vdW-DF2, 0.50 (55%) in r²SCAN+rVV10, 0.35 (39%) in optB88-vdW and 0.16 (18%) in RPBE. On average rev-vdW-DF2 put the 7 from the gas 0.56 eV (77%) too low, the 5 splittings on the surface 0.29 eV (31%) too low and the 3 recombinations 0.28 eV (22%) too high. In rev-vdW-DF2, 29 differences between them of over 0.2 eV (0.87 on average) were 58% off, and 86% had the right sign. So rev-vdW-DF2 missed our pass mark (0.2 eV and 25%, with differences under 50% off and 85% right in sign). RPBE met it. Trends between faces are barely tested. No measured case had a halogen, a precursor or a large ligand, or was on Mo or a silicide.", "In all 26 whole reactions that were checked against tabulated enthalpies (of metal halides, carbonyls and RuO₄), all four methods put the way from the gaseous precursor to the film too far uphill, by a mean 1.6 to 1.9 eV a molecule (47% to 57% of the mean size). Their spread doesn't show this error, and how it's shared among the steps is unknown.", "A random 162 steps were searched again on PET-MAD alone, about three times as hard and from another seed. In rev-vdW-DF2 its top was over 0.1 eV lower (about 14% of a typical barrier) in 24, and that much higher in 11. Only 10 of the lower ones were converged saddles that lead to the products, and those were at most 0.5 eV lower.", "As a test of the program alone, VASP made r²SCAN+rVV10 single points on the same structures for 1099 steps of smaller fragments without spin. Its barriers differed from our DFT code's by a mean 0.004 eV (0.6% of their mean size), and by at most 0.03."], "outcome": "The top is a saddle that was converged on DFT's forces, with a negative curvature along its mode. DFT relaxations from its two sides gave the structures before and after it. Those could stop at 0.05 eV/Å, so either may be a shelf and no true minimum.", "top_above_the_reactants_eV": {"rev-vdW-DF2": 0.99, "r²SCAN+rVV10": 1.18, "optB88-vdW": 1.12, "RPBE": 0.99, "range": "0.19 eV, 18% of their mean size (0.19 eV without RPBE)"}, "reaction_energy_eV": {"rev-vdW-DF2": -1.32, "r²SCAN+rVV10": -1.1, "optB88-vdW": -1.17, "RPBE": -1.68, "range": "0.58 eV, 44% of their mean size (0.22 eV without RPBE)", "signs": "agree"}, "rates": {"about": "By transition-state theory, at kT/h over the highest in free energy of the top and the two sides, with no tunnelling, diffusion or count of equivalent paths. Where two fragments meet, a constant is per site, and is to be multiplied by both coverages. The adsorbate's atoms vibrate harmonically on a rigid slab, with imaginary modes and those under 50 cm⁻¹ raised to that, which understates the entropy of what is loosely bound.", "°C": [200, 300, 400], "forward": {"rev-vdW-DF2_zero_point_change_to_the_top_eV": 0.12, "rev-vdW-DF2_prefactor_over_the_top_at_300_°C_per_s": "3.6e+12", "log10_rate_constant_per_s": {"rev-vdW-DF2": [0.8, 2.8, 4.2], "r²SCAN+rVV10": [-1.2, 1.2, 2.8], "optB88-vdW": [-0.6, 1.7, 3.3], "RPBE": [0.7, 2.8, 4.2], "range": [2.0, 1.6, 1.4], "range_without_RPBE": [2.0, 1.6, 1.4]}}, "backward": {"rev-vdW-DF2_zero_point_change_to_the_top_eV": -0.13, "rev-vdW-DF2_prefactor_over_the_top_at_300_°C_per_s": "3.2e+11", "log10_rate_constant_per_s": {"rev-vdW-DF2": [-11.8, -7.7, -4.8], "r²SCAN+rVV10": [-11.4, -7.4, -4.6], "optB88-vdW": [-11.5, -7.5, -4.6], "RPBE": [-15.7, -10.9, -7.6], "range": [4.3, 3.5, 3.0], "range_without_RPBE": [0.4, 0.3, 0.2]}}}, "in_rev-vdW-DF2": {"apart": {"Ti(N(CH3)2)2Cp(NH)*": "Ti to 1 N and 4 Ti; N to 1 Ti (×3)", "H*": "H to 1 Ti", "Ti(N(CH3)2)Cp(NH)*": "Ti to 1 N and 4 Ti; N to 1 Ti (×2)", "HN(CH3)2*": "N to 1 Ti"}, "along_the_path": {"before": {"eV_against_the_top_on_the_structures_mesh": -0.49, "parting_Ti1–N6_Å": 2.28, "forming_N6–H32_Å": 2.41, "bonded": "Ti to 1 N and 4 Ti; N to 1 Ti (×3); H to 1 N"}, "top": {"eV_against_the_top_on_the_structures_mesh": 0.0, "parting_Ti1–N6_Å": 3.01, "forming_N6–H32_Å": 1.73, "bonded": "Ti to 1 N and 4 Ti; N to 1 Ti (×3); H to 1 N and 1 Ti"}, "after": {"eV_against_the_top_on_the_structures_mesh": -1.73, "parting_Ti1–N6_Å": 5.55, "forming_N6–H32_Å": 1.03, "bonded": "Ti to 1 N and 4 Ti; N to 1 Ti (×2)"}}, "at_the_top": {"bonds_to_the_slab_Å": {"Ti1–N(s)": [2.05], "Ti1–Ti(s)": [2.9, 2.93, 3.21, 3.21], "N6–Ti(s)": [2.16], "N15–Ti(s)": [2.23], "N30–Ti(s)": [2.02], "H32–N(s)": [1.06], "H32–Ti(s)": [2.09]}, "own_bonds_Å": {"C2–N6": 1.46, "N6–C7": 1.45, "Ti1–N15": 2.11, "C11–N15": 1.47, "N15–C16": 1.47, "C20–C22": 1.41, "Ti1–C24": 2.4, "C22–C24": 1.42, "Ti1–C26": 2.33, "C24–C26": 1.44, "C20–C28": 1.41, "C26–C28": 1.42, "Ti1–N30": 1.87}, "bader_charge_e": -0.55, "bader_charges_e": {"Ti1": 1.76, "C2": 0.3, "N6": -1.1, "C7": 0.32, "C11": 0.31, "N15": -1.14, "C16": 0.3, "C20": -0.05, "C22": -0.1, "C24": -0.23, "C26": -0.21, "C28": -0.1, "N30": -1.28}, "work_function_eV": {"clean": 3.18, "with_it": 3.4}, "d_band_centre_of_the_bonded_atoms_when_clean_eV": 0.79, "largest_move_of_a_slab_atom_Å": 0.31, "wavenumbers_cm-1": "77i 28 79 93 105 113 134 160 165 174 191 204 220 242 257 270 280 286 294 306 314 331 362 380 386 416 442 451 486 512 597 609 614 651 704 711 735 751 813 816 824 829 884 903 917 993 1012 1016 1020 1046 1051 1057 1067 1095 1099 1100 1116 1128 1181 1197 1244 1344 1351 1353 1370 1379 1386 1409 1415 1423 1429 1433 1437 1444 1446 1456 1457 2623 2730 2752 2764 2819 2865 2889 2891 2930 2935 3027 3037 3058 3096 3118 3141 3153 3177 3384", "structure_Å": "Ti1 0.00 0.00 2.19; C2 2.79 -2.81 2.73; H3 3.85 -3.16 2.67; H4 2.54 -2.81 3.81; H5 2.16 -3.57 2.25; N6 2.61 -1.49 2.11; C7 3.57 -0.59 2.71; H8 3.60 -0.67 3.81; H9 4.63 -0.81 2.38; H10 3.34 0.45 2.44; C11 -1.65 2.52 2.69; H12 -0.69 2.97 2.39; H13 -2.50 3.15 2.33; H14 -1.71 2.53 3.80; N15 -1.77 1.15 2.17; C16 -3.08 0.67 2.61; H17 -3.88 1.30 2.17; H18 -3.24 -0.38 2.34; H19 -3.19 0.76 3.71; C20 -1.78 -1.13 4.56; H21 -2.75 -0.87 4.99; C22 -1.56 -2.08 3.54; H23 -2.32 -2.70 3.06; C24 -0.17 -2.13 3.28; H25 0.31 -2.89 2.66; C26 0.47 -1.18 4.14; H27 1.53 -1.04 4.29; C28 -0.55 -0.54 4.90; H29 -0.38 0.23 5.64; N30 1.18 1.45 2.16; H31 1.60 2.01 2.90; H32 3.70 -2.15 0.95; Ti(s) -1.60 0.93 -0.04; Ti(s) 1.34 1.62 0.15; Ti(s) -0.87 -2.07 -0.10; Ti(s) 2.03 -1.27 0.05; N(s) 0.21 -0.21 0.16; N(s) 3.96 -2.42 -0.04"}}, "notes": ["Whatever has over nine atoms other than H is in a wider cell than the rest. Each energy is taken against its own cell's clean slab."], "run_times": ["a search for a fragment's poses with the learned potential PET-MAD (151 atoms): 1,274 s on 16 vCPUs (AMD EPYC).", "a search for a step's saddles with the learned potential PET-MAD (152 atoms): 3,365 s on 16 vCPUs (Intel Xeon).", "rev-vdW-DF2 search for a saddle and its ends in our DFT code, with the learned potential PET-MAD choosing the steps (152 atoms): 1,687 s on 16 vCPUs (AMD EPYC).", "rev-vdW-DF2 relaxation of a slab in our DFT code (120 atoms): 53 s on 16 vCPUs (AMD EPYC).", "rev-vdW-DF2 single point on a slab in our DFT code, with a search for lower electronic states, 3 runs (120 to 152 atoms): 42 to 694 s each on 16 vCPUs (AMD EPYC).", "r²SCAN+rVV10 single point on a slab in our DFT code, with a search for lower electronic states, 2 runs (120 to 152 atoms): 413 to 461 s each on 16 vCPUs (Intel Xeon).", "optB88-vdW single point on a slab in our DFT code, with a search for lower electronic states, 2 runs (120 to 152 atoms): 58 to 72 s each on 16 vCPUs (AMD EPYC, Intel Xeon).", "RPBE single point on a slab in our DFT code, with a search for lower electronic states, 2 runs (120 to 152 atoms): 42 to 102 s each on 16 vCPUs (AMD EPYC, Intel Xeon).", "searches for saddles and their ends with a learned potential, and not DFT (152 atoms): 29 s on one shared H100.", "rev-vdW-DF2 force constants of an adsorbate by finite differences in our DFT code, 6 runs (152 atoms): 816 to 2,645 s each on 16 vCPUs (AMD EPYC, Intel Xeon)."]}